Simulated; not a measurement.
{"formula": "Mg3Au", "space_group": "P-3c1", "property": "Bader charges", "method": {"name": "r²SCAN, with Bader's analysis of the density", "program": "our DFT code", "known_error": "In our tests on over 100 crystals, our DFT code's and VASP's mean charges of an element differed by 0.01 e in the median, and by about 0.3 e at most, in perchlorates, where our DFT code's match a calculation with all the electrons."}, "notes": ["A Bader charge is not an oxidation state: in a salt it's usually smaller, and in an alloy it also counts how the atoms share the space.", "Our own script averages the atoms' charges, and gives any maximum of the density on a bond between two like atoms of a non-metal or metalloid to those atoms.", "Electrons between the atoms, as in an electride, count as an atom's unless the density has a maximum there.", "The values leave out spin–orbit coupling."], "structure": {"cell": {"a": 8.058, "c": 8.49}, "sites": [["Mg", "2a", 0, 0, 0.25], ["Mg", "4d", "1/3", "2/3", 0.1848], ["Mg", "12g", 0.0536, 0.3662, 0.4216], ["Au", "6f", 0.661, 0, 0.25]], "relaxed_in": "r²SCAN", "starting_structure": "a measured one from the Crystallography Open Database"}, "values": {"mean_charges_e": {"Mg": 1.45, "Au": -4.35}, "mean_basin_volumes_Å3": {"Mg": 7.8, "Au": 56.1}}, "ground_state": {"method": "r²SCAN", "program": "our DFT code", "energy_above_hull_meV_per_atom": 0, "magnetic_order": "none"}, "run_times": {"this_property": ["Our DFT code, r²SCAN single point with Bader charges (24 atoms, 180 k-points): 21 s on 16 vCPUs (AMD EPYC)."]}}